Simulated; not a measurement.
{"formula": "La8FeGa2", "space_group": "C2/m", "property": "Bader charges", "method": {"name": "r²SCAN, with Bader's analysis of the density", "program": "our DFT code", "known_error": "In our tests on over 100 crystals, our DFT code's and VASP's mean charges of an element differed by 0.01 e in the median, and by about 0.3 e at most, in perchlorates, where our DFT code's match a calculation with all the electrons."}, "notes": ["Sites are numbered by element in the order of the structure's list, and are given only where an element's atoms differ by 0.05 e or more.", "A Bader charge is not an oxidation state: in a salt it's usually smaller, and in an alloy it also counts how the atoms share the space.", "Our own script averages the atoms' charges, and gives any maximum of the density on a bond between two like atoms of a non-metal or metalloid to those atoms.", "Electrons between the atoms, as in an electride, count as an atom's unless the density has a maximum there.", "The remaining notes are on the crystal's structure and ground state.", "r²SCAN puts the magnetic metals Cr, Fe and Co too low in energy beside many of their compounds, so one that has been made can seem unstable, most of all where that element is among its competing phases.", "r²SCAN can give a metal moments that are too large, or that the real one lacks, and can choose the wrong order."], "caution": "The crystal's structure or ground state is in some doubt; see the notes after the results.", "values": {"mean_charges_e": {"La": 0.64, "Fe": -1.61, "Ga": -1.77}, "charges_of_unlike_sites_e": {"La1": 0.56, "La2": 0.73, "La3": 0.77, "La4": 0.51}, "mean_basin_volumes_Å3": {"La": 29.5, "Fe": 29.1, "Ga": 33.2}}, "structure": {"cell": {"a": 20.417, "b": 5.134, "c": 6.994, "beta": 115.13}, "sites": [["La", "4i", 0.0899, 0, 0.7332], ["La", "4i", 0.1587, 0, 0.3594], ["La", "4i", 0.2914, 0, 0.8706], ["La", "4i", 0.4829, 0, 0.759], ["Fe", "2a", 0, 0, 0], ["Ga", "4i", 0.3187, 0, 0.3531]], "relaxed_in": "r²SCAN", "starting_structure": "a calculated one from the Alexandria database"}, "ground_state": {"method": "r²SCAN", "program": "our DFT code", "energy_above_hull_meV_per_atom": 80, "magnetic_order": "antiferromagnetic", "kind_of_order_is_decided_in_this_method": false}, "notes_on_the_results": {"notes": ["The remaining notes are on the crystal's structure and ground state.", "The magnetic order is undecided, since the lowest states are too close to rank with confidence."]}, "run_times": {"this_property": ["Our DFT code, r²SCAN single point with Bader charges (22 atoms, 140 k-points, spin-polarised): 1.9 min on 16 vCPUs (AMD EPYC)."]}}